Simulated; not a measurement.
{"formula": "K2PaI2Br4", "space_group": "C2/m", "property": "electric field gradients and quadrupole couplings", "method": {"name": "r²SCAN+rVV10", "program": "dft", "known_error": "In our tests on 74 crystals, none a known magnet or with a U, 83 quadrupole couplings lay typically 10% from the measured ones, but small ones can be far off, and in four salts with nearly degenerate d orbitals Fe's Mössbauer splittings were mostly 1.6 to 3 times too large."}, "notes": ["The gradients are for atoms at rest. Vzz is the tensor's principal value of largest size. A coupling is the size of eQVzz/h, for the isotope's tabulated quadrupole moment Q (Stone, IAEA, INDC(NDS)-0833, 2021).", "Spin–orbit coupling is left out, which can move the gradients at and beside Pa and I. In our tests it moved some heavy elements' by next to nothing, and Bi's in Bi₂Se₃ by over half.", "The gradients are those of the magnetic state, whose order, uneven filling of the orbitals or slight distortion can give a site a gradient or an asymmetry that the structure's symmetry forbids. Where it makes a site's atoms differ, the largest is given. An NQR line leaves out the hyperfine field of that order, which would split it.", "The remaining notes are on the crystal's structure and ground state.", "Few compounds of Pa have been made, so a missing competing phase is likelier than usual.", "A partly filled 5f shell has several states in r²SCAN, and a calculation can end in one that is up to 0.1 eV per atom above the lowest, with another gap and another ranking of the magnetic orders.", "r²SCAN puts the filled 5f levels of protactinium too high and the empty ones too low, so the real gap may be much wider than r²SCAN's, as it was by 1.5 to 2 eV in our tests of three dioxides.", "With spin–orbit coupling a gap in r²SCAN+rVV10 is usually too narrow, so it needn't be nearer the real one than the gap without.", "r²SCAN+rVV10 can choose the wrong magnetic order, or give one to a crystal that really has none."], "caution": "The crystal's structure or ground state is in some doubt; see the notes after the results.", "values": {"sites": {"K": {"Vzz_1e21_V_per_m2": -0.28, "asymmetry": 0.47, "isotope": "39K", "quadrupole_coupling_size_MHz": 0.41, "highest_NQR_line_MHz": 0.212}, "Pa": {"Vzz_1e21_V_per_m2": null}, "I": {"Vzz_1e21_V_per_m2": 8.43, "asymmetry": 0.1, "isotope": "127I", "quadrupole_coupling_size_MHz": 140, "highest_NQR_line_MHz": 42.0}, "Br": {"Vzz_1e21_V_per_m2": 4.24, "asymmetry": 0.21, "Vzz_axis": "towards a neighbouring Pa", "isotope": "79Br", "quadrupole_coupling_size_MHz": 31.7, "highest_NQR_line_MHz": 15.9}}}, "structure": {"cell": {"a": 13.881, "b": 7.673, "c": 7.833, "beta": 124.64}, "sites": [["K", "4i", 0.245, 0, 0.7919], ["Pa", "2a", 0, 0, 0], ["I", "4i", 0.2572, 0, 0.3574], ["Br", "8j", 0.0503, 0.253, 0.8047]], "relaxed_in": "r²SCAN+rVV10", "starting_structure": "a calculated one from the Alexandria database"}, "ground_state": {"method": "r²SCAN+rVV10", "program": "dft", "energy_above_hull_meV_per_atom": 18, "magnetic_order": "ferromagnetic", "kind_of_order_is_decided_in_this_method": false}, "notes_on_the_results": {"notes": ["In 10²¹ V/m², Vzz comes out as +12.7 (asymmetry 0.61) at Pa. That isn't given as a value, since the f shell may be partly filled, and this calculation can't be relied on for which of its orbitals are filled.", "By Löwdin's projections, Br's p orbital along the axis of Vzz holds 1.74 electrons, and the two across it 1.84 each on average. These counts move charge from anions to cations, so they compare only between sites with like neighbours, and to about 0.03 electron. In our tests an imbalance of under 0.2 electron followed the gradient poorly.", "The remaining notes are on the crystal's structure and ground state.", "The ground state's moments on protactinium are the spins alone, without the orbital moments that spin–orbit coupling brings. The real moments on protactinium, and their order, may be quite different, or they may vanish.", "The magnetic order is undecided, since the lowest states are too close to rank with confidence. The spins lie 7.7 Å or more apart and hardly couple, so they would be paramagnetic at all but the lowest temperatures.", "The gap depends on the order: in r²SCAN+rVV10 and on the same k-points, another state, with opposed spins and no net moment, has a gap that is 0.06 eV wider."]}, "run_times": {"this_property": ["r²SCAN+rVV10 single point with electric field gradients (9 atoms, 120 k-points, spin-polarised): 41 s on 16 vCPUs (Intel Xeon).", "r²SCAN+rVV10 single point (9 atoms, 120 k-points, spin-polarised): 47 s on 16 vCPUs (Intel Xeon).", "Together these used 23 vCPU-minutes."]}}